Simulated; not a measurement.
{"formula": "Bi2TeSeCl2", "space_group": "P3m1", "property": "effective masses", "method": {"name": "r²SCAN+rVV10 without spin–orbit coupling or phonons, as the bare bands' conductivity masses, averaged over each edge's carriers at 300 K", "program": "The DFT code and BoltzTraP2 26.3.1", "known_error": "In our tests on two lead chalcogenides, of whose gaps spin–orbit coupling takes much, masses without it were about four times the measured ones or more."}, "notes": ["A carrier's mass is the harmonic mean over directions.", "The distance to the next band is the least at one k-point, among the states within 0.1 eV of the edge.", "Coordinates of k are in the reciprocal axes of the conventional cell.", "The remaining notes are on the crystal's structure and ground state.", "The ground state's two gaps alone don't show whether spin–orbit coupling has inverted the bands.", "Without spin–orbit coupling, the gap in r²SCAN+rVV10 of a compound of Pb, Bi or Po can be far wider than the real one, as it is in PbTe and Bi₂Te₃.", "With spin–orbit coupling a gap in r²SCAN+rVV10 is usually too narrow, unless the bands are inverted, so it needn't be nearer the real one than the gap without."], "caution": "Some of these results are doubtful; see the notes after them.", "values": {"electron_mass_mₑ": 0.4, "electron_masses_by_direction_mₑ": {"in the ab plane": 0.27, "along c": 8.9}, "electron_density_of_states_mass_mₑ": 0.63, "effective_density_of_conduction_states_at_300_K_per_cm3": 1.2e+19, "conduction_bottom_at": "Γ", "distance_to_the_next_conduction_band_eV": 0.79, "hole_mass_mₑ": 1.2, "hole_masses_by_direction_mₑ": {"in the ab plane": 1.1, "along c": 1.2}, "hole_density_of_states_mass_mₑ": 2.3, "effective_density_of_valence_states_at_300_K_per_cm3": 8.8e+19, "valence_top_at": "near k = (0.07, 0, 0)", "distance_to_the_next_valence_band_eV": 0.16}, "structure": {"cell": {"a": 4.177, "c": 12.446}, "sites": [["Bi", "1a", 0, 0, 0], ["Bi", "1b", "1/3", "2/3", 0.4798], ["Te", "1a", 0, 0, 0.6232], ["Se", "1b", "1/3", "2/3", 0.1214], ["Cl", "1c", "2/3", "1/3", 0.3433], ["Cl", "1c", "2/3", "1/3", 0.8625]], "relaxed_in": "r²SCAN+rVV10", "starting_structure": "a calculated one from the Open Quantum Materials Database"}, "ground_state": {"method": "r²SCAN+rVV10", "program": "dft", "energy_above_hull_meV_per_atom": 17, "magnetic_order": "none"}, "notes_on_the_results": {"notes": ["Spin–orbit coupling, which is left out, takes much of HSE06's gap, so the real masses may be far from these, and even several times lighter."]}, "run_times": {"this_property": ["r²SCAN+rVV10 single point with band energies, 5 runs (6 atoms, 72 k-points): from 7 s (bands at 1 k-point) to 17 s (bands at 125 k-points) on 4 vCPUs (AMD EPYC), summing to 60 s.", "r²SCAN+rVV10 single point with band energies, 2 runs (6 atoms, 72 k-points, bands at 320 k-points): 9 s each on 16 vCPUs (AMD EPYC).", "BoltzTraP2, band interpolation and Boltzmann transport (6 atoms, 4 bands, 265 irreducible k-points): 26 s on 4 vCPUs (Intel Xeon).", "Together these used 11 vCPU-minutes."]}}